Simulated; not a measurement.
{"formula": "Pb3Te2At2", "space_group": "C2/m", "property": "relaxed structure and formation energy", "method": {"name": "r²SCAN+rVV10", "program": "dft", "known_error": "On compounds with a large volume per atom in our tests, it missed measured formation enthalpies by 0.06 eV per atom and volumes by 1.7% on average."}, "notes": ["A learned potential took the relaxation's first steps, and DFT finished it. No distortion of lower symmetry was looked for, except any that an order of spins or orbitals brings, so the crystal may be unstable against one.", "The values with spin–orbit coupling rest on a further run, with no atom moved. All the others leave it out. In our tests on four compounds of Pb, formation energies lay 0.12 eV per atom below measured enthalpies on average without the coupling, and 0.03 below with it.", "The hull is built from a list of measured and predicted phases of these elements, in the same method. Most of those were relaxed by a learned potential and then loosely by DFT, which in a few left the potential's cell as it was.", "A label such as Pb1 counts that element's sites, in the structure's order.", "Our list of phases has no other structure of this formula, so none was compared.", "Nearly all the compounds of At from which the hull is built are copies of like elements' compounds, so a missing competing phase is likelier than usual.", "Spin–orbit coupling, left out unless a result names it, is strong in At. In our r²SCAN tests it raised four astatides' formation energies by 0.2 eV per At atom, lowered KAtF₄'s by as much, and narrowed the astatides' gaps by up to 0.9 eV.", "Astatine has no stable isotope, so this crystal is radioactive.", "Its two gaps alone don't show whether spin–orbit coupling has inverted the bands.", "Without spin–orbit coupling, the gap in r²SCAN+rVV10 of a compound of Pb, Bi or Po can be far wider than the real one, as it is in PbTe and Bi₂Te₃.", "With spin–orbit coupling a gap in r²SCAN+rVV10 is usually too narrow, unless the bands are inverted, so it needn't be nearer the real one than the gap without."], "values": {"formation_energy_eV_per_atom": -0.496, "energy_above_hull_meV_per_atom": 28, "band_gap_eV": 1.31, "gap_is_direct": false, "least_direct_gap_eV": 1.36, "density_g_per_cm3": 7.79, "volume_Å3_per_atom": 39.5, "magnetic_order": "none", "formation_energy_with_spin_orbit_eV_per_atom": -0.38, "band_gap_with_spin_orbit_eV": 0.46, "least_direct_gap_with_spin_orbit_eV": 0.52, "dimensions_of_bonding": 3, "is_polar": false, "nearest_neighbours_Å": {"Pb–Te": 3.09, "Pb–At": 3.3}, "neighbours": {"Pb1": "4 Te at 3.23 Å and 2 At at 3.30 Å [PbTe₄At₂ octahedron]", "Pb2": "3 Te (1 at 3.09 and 2 at 3.20 Å) and 3 At (2 at 3.39 and 1 at 3.56 Å) [PbTe₃At₃ octahedron, angles 85 to 94°]", "Te": "5 Pb (1 at 3.09, 2 at 3.20 and 2 at 3.23 Å)", "At": "4 Pb (1 at 3.30, 2 at 3.39 and 1 at 3.56 Å)"}, "lowest_mixture_of_other_formulas": [{"formula": "PbTe", "space_group": "Fm-3m", "share_of_atoms": 0.571, "formation_energy_eV_per_atom": -0.489, "structure_is_from": "the Materials Project"}, {"formula": "PbAt2", "space_group": "P6_3mc", "share_of_atoms": 0.429, "formation_energy_eV_per_atom": -0.57, "structure_is_by_analogy": true}], "energy_above_that_mixture_meV_per_atom": 28}, "structure": {"cell": {"a": 15.177, "b": 4.581, "c": 8.041, "beta": 98.43}, "sites": [["Pb", "2a", 0, 0, 0], ["Pb", "4i", 0.2559, 0, 0.776], ["Te", "4i", 0.3737, 0, 0.1233], ["At", "4i", 0.1141, 0, 0.3825]], "relaxed_in": "r²SCAN+rVV10", "before_relaxation": {"source": "a guess, made by putting other elements into another crystal's structure, with its cell estimated from like compounds, by learned potentials and a fit to DFT's volumes", "space_group": "C2/m", "cell": {"a": 15.369, "b": 4.618, "c": 8.408, "beta": 99.03}, "sites": [["Pb", "2a", 0, 0, 0], ["Pb", "4i", 0.2507, 0, 0.778], ["Te", "4i", 0.3708, 0, 0.1059], ["At", "4i", 0.1166, 0, 0.3724]]}}, "notes_on_the_results": {"notes": ["Through its 4 Te, Pb1 shares edges with 4 Pb, and corners with 8 Pb (Pb–Te–Pb 91 to 177°). Through its 3 Te, Pb2 shares edges with 3 Pb, and corners with 6 Pb (Pb–Te–Pb 91 to 177°). That count leaves out At.", "The formation energy is relative to fcc Pb, trigonal Te and solid At₂ (a calculated form, as the solid has never been made).", "The relaxed crystal is itself among the listed phases, one built by analogy with a form of Pb₃Te₂I₂.", "No moments survive from a start with parallel spins.", "The band gap is indirect, from the zone-boundary point k = (1, 0, −0.5) to a point near k = (0.85, 0, 0.17). At their nearest, the two edges' k-points lie 0.27 Å⁻¹ apart. The least direct gap lies at a point near k = (0.83, 0, 0.19). Here k is in the reciprocal axes of the conventional cell."]}, "run_times": {"relaxation_and_ground_state": ["The learned potential PET-MAD, first guess at the structure, which DFT may not use (7 atoms): 14 s on 4 vCPUs (AMD EPYC).", "r²SCAN+rVV10 single point, 2 runs (7 atoms): 29 s (24 k-points) and 78 s (36 k-points, spin-polarised) on 4 vCPUs (Intel Xeon).", "r²SCAN+rVV10 relaxation (7 atoms, 36 k-points, 20 steps): 11 min on 4 vCPUs (Intel Xeon).", "r²SCAN+rVV10 relaxation (7 atoms, 128 k-points, 11 steps): 2.8 min on 16 vCPUs (Intel Xeon).", "r²SCAN+rVV10 single point with band energies (7 atoms, 36 k-points, bands at 86 k-points): 13 s on 16 vCPUs (Intel Xeon).", "r²SCAN+rVV10 single point with band energies, 3 runs (7 atoms, 36 k-points): from 35 s (bands at 11 k-points) to 63 s (bands at 68 k-points) on 4 vCPUs (Intel Xeon), summing to 2.3 min.", "r²SCAN+rVV10+SOC single point with band energies, 2 runs (7 atoms, 24 k-points): 51 s (bands at 13 k-points) and 8.9 min (with a search for the band edges over many further k-points) on 16 vCPUs (Intel Xeon).", "Together these used 4.4 vCPU-hours."]}}